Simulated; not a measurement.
{"material": "amorphous SiO₂/largely crystalline HfO₂ with an oxide layer of 75% Sn and 25% Ca", "family": "dipole layers between amorphous silica and largely crystalline hafnia", "design": {"dopant": "Ca", "codopant": "Sn", "share": 75}, "added_cations_1e14_per_cm2": {"Ca": 1.81, "Sn": 5.44}, "method": "Learned potentials made this structure. NEP89 quenched the two films, and PET-MAD relaxed them, and then, with every mass set to 25 u, melted the middle of the stack at 5000 K, held it at 3200 K for 4.5 ps, cooled it to 1400 K in 9 ps and then to 100 K, and relaxed it. r²SCAN at 500 eV (PAW, Γ point, dipole correction) then relaxed it for up to 12 steps, towards 0.12 eV/Å. Atoms tagged 0 stayed where the potentials put them, and those tagged 2 moved as one body. The undoped stacks' and crystalline oxides' values were calculated beforehand in the DFT code, with the same PAW files. A threshold shift is the vacuum step of a blank, which is the same stack with a layer of HfO₂, less this stack's.", "check_against_measurements": "This method missed its check: for six elements, differences between mean shifts were 0.32 V off, where 0.25 was allowed and predicting no change gives 0.44. That supports a large change's direction, and not its size. The other quantities are unchecked. No measured shift was compared for Ca. No measured shift was compared for Sn.", "limits": "There is no silicon channel, gate metal or fixed charge, and the layer was put at the interface by hand. The potentials have no explicit long-range electrostatics. PET-MAD's energies favour large dipoles more than r²SCAN's do, so it probably exaggerates differences between layers. The slab's free faces can set its gap. The melt's height is fixed by an assumed volume for each oxide, which the added thickness mostly repeats.", "note": "This is one small glass. Its step scatters from glass to glass by 0.6 to 1.2 V, depending on the layer, so only the mean of many is a prediction. A state's shares are as the DFT code divides it among the atoms, and another division would give other shares.", "zero_of_the_shifts": "The blank only adds HfO₂ to HfO₂, which should shift nothing, yet its vacuum step lies 0.26 ± 0.05 V from that of the stack with no layer, for an unknown cause. So the zero of these shifts is unsure by about that much, and those from the blank were mostly more negative than the measured ones. This layer's mean shift is negative from the blank and positive from the stack with no layer, so the calculation doesn't show which way it moves a threshold.", "threshold_shift_of_all_cells_V": {"mean": -0.205, "standard_error": 0.081, "cells": 120, "mean_from_the_stack_with_no_layer": 0.043}, "r2SCAN": {"vacuum_step_hafnia_less_silica_eV": -1.4, "slab_gap_eV": 2.833, "highest_filled_state_shares": {"O": 0.95, "Si": 0.01, "Hf": 0.0, "Sn": 0.02, "Ca": 0.02}, "lowest_empty_state_shares": {"O": 0.6, "Si": 0.04, "Hf": 0.04, "Sn": 0.31, "Ca": 0.01}, "threshold_shift_V": -0.506, "largest_force_left_eV_per_angstrom": 0.055, "dopants": {"Ca": {"effective_coordination_number": 4.07, "oxygen_bond_angstrom": 2.335, "share_of_its_oxygens_on_Si": 0.44, "share_of_its_oxygens_on_Hf": 0.22}, "Sn": {"effective_coordination_number": 4.85, "oxygen_bond_angstrom": 2.013, "share_of_its_oxygens_on_Si": 0.38, "share_of_its_oxygens_on_Hf": 0.5}}, "Si_O_Si_bridges": 42, "oxygens_on_one_Si": 12, "O_O_bonds": 0}, "structure_from_the_learned_potentials": {"cell_angstrom": [10.5, 10.5, 29.0], "elements": "O O O O O Si O Si O O O O Si O Si O Si O Si O O O O Si O Si Si Si O Si O O O Si O Si Si O Si Si O O Si O O Si O Si O O O O O O O Si Si O O O O Si O O O O O O Si O O Si O Hf O O O O Hf Hf O O Hf O O Hf O O Hf O Hf O O O O O Hf O Hf O O O O O O O Hf O O O Hf Hf Hf O O Hf O Hf Hf O O O Hf Hf Hf O O O O O O Hf Hf Hf O O Hf O O O O O O Hf Sn O O Sn O O Sn Ca O O O Sn O Sn O O Ca O Sn O O O", "tags": "0001011101010110011000000001011011100000001011011100110001011111101111011222212112112211212122221211222212212112211212122211112221121112111112121111111111111111111111", "positions_angstrom": [[1.98, 3.914, 7.936], [7.871, 2.614, 8.054], [5.545, 5.747, 6.558], [4.61, 7.641, 10.149], [4.013, 0.08, 5.978], [2.896, 1.9, 11.582], [3.432, 5.004, 10.417], [8.77, 7.382, 11.565], [9.98, 6.447, 5.176], [5.735, 6.301, 16.339], [4.756, 4.007, 8.325], [6.799, 2.186, 18.161], [0.583, 4.335, 8.665], [6.411, 9.378, 10.41], [3.236, 8.119, 10.9], [0.914, 9.46, 8.915], [7.845, 2.907, 6.439], [2.022, 2.999, 12.408], [2.062, 0.025, 9.502], [8.814, 4.104, 5.918], [8.344, 1.584, 5.603], [6.611, 7.559, 8.235], [1.002, 4.284, 5.522], [5.262, 9.753, 6.594], [1.362, 9.98, 6.402], [8.335, 0.04, 6.126], [10.143, 5.045, 6.016], [9.227, 10.2, 11.077], [5.351, 8.254, 5.97], [1.927, 4.14, 13.548], [0.132, 10.196, 11.885], [2.798, 0.661, 8.229], [8.344, 5.959, 10.893], [6.77, 9.324, 12.015], [3.369, 0.832, 12.68], [9.176, 7.733, 5.814], [5.084, 4.227, 6.756], [10.095, 8.07, 7.111], [2.203, 3.553, 6.348], [0.196, 9.522, 7.467], [6.27, 3.27, 6.188], [4.989, 9.603, 8.181], [6.971, 5.2, 16.363], [9.394, 0.018, 7.381], [9.069, 0.869, 9.956], [4.601, 3.991, 9.958], [2.123, 1.965, 6.043], [2.03, 5.57, 10.957], [9.021, 8.655, 10.523], [6.026, 4.507, 10.555], [6.756, 10.362, 6.465], [8.835, 9.25, 5.197], [2.022, 7.128, 10.495], [2.919, 8.244, 12.532], [10.26, 2.956, 8.838], [2.582, 0.539, 6.63], [6.294, 7.138, 6.688], [3.05, 9.591, 10.33], [7.734, 7.048, 6.007], [1.861, 5.469, 12.586], [8.337, 3.315, 10.523], [7.539, 4.549, 11.187], [7.433, 7.877, 12.392], [5.577, 9.544, 13.055], [1.835, 1.286, 10.49], [10.331, 5.324, 7.619], [4.132, 2.596, 10.703], [0.799, 4.922, 10.142], [8.858, 2.374, 9.34], [7.472, 4.236, 12.763], [3.7, 4.014, 5.94], [5.669, 8.531, 9.237], [2.06, 7.279, 16.417], [1.856, 7.45, 22.296], [5.353, 0.767, 23.824], [0.105, 1.08, 21.998], [5.352, 3.574, 23.762], [3.367, 4.828, 17.705], [8.856, 2.2, 22.291], [5.47, 0.698, 17.475], [8.9, 4.918, 19.726], [1.853, 0.767, 23.819], [3.603, 3.73, 19.717], [0.045, 2.247, 18.378], [5.357, 8.827, 23.77], [5.357, 7.451, 22.301], [1.668, 2.32, 16.528], [1.911, 10.22, 19.959], [3.606, 10.116, 23.396], [1.865, 7.667, 20.043], [0.107, 10.118, 23.394], [3.358, 10.181, 17.742], [3.605, 1.082, 22.004], [8.856, 6.015, 23.821], [5.351, 6.014, 23.824], [7.11, 8.859, 21.819], [1.906, 1.118, 18.483], [0.105, 6.334, 22.002], [8.63, 1.251, 18.281], [7.326, 10.235, 17.884], [1.854, 6.014, 23.817], [3.605, 6.334, 22.001], [1.852, 3.574, 23.757], [7.105, 6.335, 22.009], [5.311, 2.554, 20.271], [3.599, 3.604, 21.807], [0.103, 4.863, 23.386], [5.452, 7.771, 20.179], [0.105, 8.854, 21.816], [3.699, 2.256, 18.271], [0.143, 3.802, 19.714], [3.602, 4.864, 23.388], [5.354, 2.2, 22.295], [8.646, 2.41, 20.062], [5.206, 5.016, 19.784], [7.107, 10.117, 23.4], [5.348, 10.168, 19.377], [1.854, 2.199, 22.288], [7.203, 9.065, 19.622], [1.859, 8.825, 23.765], [8.854, 3.576, 23.76], [0.1, 3.605, 21.803], [1.9, 6.422, 18.242], [8.904, 6.332, 18.331], [0.184, 8.977, 19.635], [7.204, 7.509, 18.294], [7.104, 3.608, 21.809], [7.106, 1.085, 22.01], [8.857, 8.826, 23.773], [8.521, 5.69, 16.357], [4.966, 5.821, 13.216], [7.104, 4.865, 23.393], [6.926, 3.615, 19.689], [3.672, 9.045, 19.668], [9.078, 10.245, 19.635], [8.86, 0.768, 23.821], [10.495, 3.393, 16.358], [1.866, 2.424, 20.146], [4.454, 1.8, 15.9], [3.73, 7.467, 18.354], [8.902, 7.734, 20.147], [3.614, 8.858, 21.814], [1.85, 4.936, 19.802], [8.857, 7.453, 22.301], [0.955, 8.703, 12.917], [0.061, 7.448, 18.236], [6.191, 0.196, 15.601], [1.999, 9.237, 16.236], [0.675, 4.008, 14.578], [0.24, 4.856, 17.775], [5.445, 6.473, 18.426], [7.674, 1.57, 14.506], [6.596, 3.949, 15.421], [3.291, 4.064, 14.509], [0.704, 9.356, 14.716], [3.384, 3.328, 16.399], [3.585, 9.551, 15.057], [5.654, 4.111, 13.609], [5.75, 2.142, 13.458], [0.706, 10.066, 17.665], [4.664, 7.619, 14.322], [6.917, 4.861, 18.004], [4.662, 0.547, 14.189], [10.106, 7.303, 12.491], [9.001, 2.101, 16.32], [7.985, 10.452, 12.185]]}, "structure_after_r2SCAN": {"cell_angstrom": [10.5, 10.5, 29.0], "elements": "O O O O O Si O Si O O O O Si O Si O Si O Si O O O O Si O Si Si Si O Si O O O Si O Si Si O Si Si O O Si O O Si O Si O O O O O O O Si Si O O O O Si O O O O O O Si O O Si O Hf O O O O Hf Hf O O Hf O O Hf O O Hf O Hf O O O O O Hf O Hf O O O O O O O Hf O O O Hf Hf Hf O O Hf O Hf Hf O O O Hf Hf Hf O O O O O O Hf Hf Hf O O Hf O O O O O O Hf Sn O O Sn O O Sn Ca O O O Sn O Sn O O Ca O Sn O O O", "tags": "0001011101010110011000000001011011100000001011011100110001011111101111011222212112112211212122221211222212212112211212122211112221121112111112121111111111111111111111", "positions_angstrom": [[1.98, 3.914, 7.936], [7.871, 2.614, 8.054], [5.545, 5.747, 6.558], [4.65, 7.71, 10.16], [4.013, 0.08, 5.978], [2.784, 1.999, 11.462], [3.464, 5.102, 10.333], [8.76, 7.38, 11.476], [9.98, 6.447, 5.176], [5.706, 6.556, 16.028], [4.756, 4.007, 8.325], [6.804, 2.429, 17.798], [0.583, 4.335, 8.665], [6.489, 9.432, 10.318], [3.252, 8.194, 10.838], [0.914, 9.46, 8.915], [7.845, 2.907, 6.439], [1.902, 3.161, 12.174], [2.033, 0.049, 9.489], [8.814, 4.104, 5.918], [8.344, 1.584, 5.603], [6.611, 7.559, 8.235], [1.002, 4.284, 5.522], [5.262, 9.753, 6.594], [1.362, 9.98, 6.402], [8.335, 0.04, 6.126], [10.143, 5.045, 6.016], [9.249, 10.178, 10.979], [5.351, 8.254, 5.97], [1.874, 4.299, 13.311], [0.182, 10.165, 11.718], [2.798, 0.661, 8.229], [8.333, 5.964, 10.794], [6.797, 9.345, 11.922], [3.232, 0.978, 12.602], [9.176, 7.733, 5.814], [5.084, 4.227, 6.756], [10.095, 8.07, 7.111], [2.203, 3.553, 6.348], [0.196, 9.522, 7.467], [6.27, 3.27, 6.188], [4.989, 9.603, 8.181], [6.89, 5.399, 16.042], [9.394, 0.018, 7.381], [9.061, 0.865, 9.899], [4.591, 4.025, 9.932], [2.123, 1.965, 6.043], [2.057, 5.693, 10.814], [9.02, 8.641, 10.429], [6.022, 4.463, 10.585], [6.756, 10.362, 6.465], [8.835, 9.25, 5.197], [2.053, 7.235, 10.315], [2.891, 8.256, 12.452], [10.26, 2.956, 8.838], [2.582, 0.539, 6.63], [6.294, 7.138, 6.688], [3.075, 9.686, 10.328], [7.734, 7.048, 6.007], [1.881, 5.663, 12.432], [8.347, 3.296, 10.528], [7.568, 4.558, 11.152], [7.436, 7.893, 12.306], [5.55, 9.604, 12.873], [1.732, 1.343, 10.401], [10.331, 5.324, 7.619], [4.051, 2.645, 10.618], [0.801, 4.997, 10.098], [8.858, 2.375, 9.326], [7.53, 4.299, 12.738], [3.7, 4.014, 5.94], [5.699, 8.555, 9.214], [2.083, 7.446, 16.036], [1.848, 7.712, 21.919], [5.346, 1.03, 23.447], [0.098, 1.343, 21.621], [5.345, 3.837, 23.385], [3.33, 5.018, 17.352], [8.849, 2.462, 21.914], [5.481, 0.934, 17.156], [8.894, 5.172, 19.35], [1.846, 1.03, 23.442], [3.592, 3.976, 19.35], [0.021, 2.482, 18.029], [5.35, 9.09, 23.393], [5.349, 7.714, 21.924], [1.65, 2.537, 16.2], [1.893, 10.474, 19.638], [3.599, 10.378, 23.019], [1.858, 7.921, 19.659], [0.1, 10.38, 23.017], [3.317, 10.396, 17.431], [3.598, 1.344, 21.627], [8.849, 6.277, 23.444], [5.344, 6.276, 23.447], [7.102, 9.122, 21.442], [1.882, 1.353, 18.146], [0.098, 6.596, 21.625], [8.626, 1.477, 17.924], [7.337, 10.465, 17.541], [1.847, 6.276, 23.44], [3.598, 6.597, 21.624], [1.844, 3.837, 23.38], [7.098, 6.598, 21.632], [5.304, 2.803, 19.896], [3.592, 3.866, 21.43], [0.096, 5.126, 23.009], [5.453, 8.016, 19.805], [0.098, 9.117, 21.439], [3.706, 2.456, 17.938], [0.13, 4.055, 19.35], [3.594, 5.126, 23.011], [5.347, 2.462, 21.918], [8.642, 2.663, 19.696], [5.174, 5.269, 19.428], [7.099, 10.38, 23.023], [5.347, 10.4, 19.023], [1.847, 2.462, 21.911], [7.22, 9.303, 19.254], [1.851, 9.088, 23.388], [8.847, 3.838, 23.383], [0.093, 3.868, 21.426], [1.889, 6.636, 17.877], [8.902, 6.548, 17.924], [0.172, 9.212, 19.263], [7.214, 7.756, 17.918], [7.096, 3.871, 21.432], [7.098, 1.347, 21.633], [8.85, 9.089, 23.396], [8.458, 5.824, 15.964], [4.992, 5.93, 12.99], [7.096, 5.127, 23.016], [6.921, 3.85, 19.327], [3.648, 9.295, 19.305], [9.076, 10.488, 19.294], [8.853, 1.031, 23.444], [10.45, 3.585, 16.04], [1.855, 2.682, 19.771], [4.376, 1.909, 15.584], [3.718, 7.695, 18.003], [8.902, 7.972, 19.766], [3.607, 9.12, 21.437], [1.834, 5.189, 19.449], [8.849, 7.716, 21.924], [0.935, 8.69, 12.806], [0.058, 7.671, 17.854], [6.212, 0.393, 15.312], [2.008, 9.424, 15.964], [0.592, 4.209, 14.285], [0.21, 5.087, 17.417], [5.448, 6.739, 18.1], [7.723, 1.644, 14.114], [6.334, 4.108, 15.26], [3.252, 4.187, 14.217], [0.655, 9.523, 14.515], [3.397, 3.493, 16.083], [3.608, 9.666, 14.828], [5.604, 4.19, 13.358], [5.739, 2.231, 13.155], [0.685, 10.288, 17.355], [4.589, 7.669, 14.184], [6.9, 5.132, 17.692], [4.661, 0.649, 13.942], [10.086, 7.295, 12.41], [8.986, 2.263, 15.956], [8.039, 10.443, 12.125]]}, "run_times": ["melt and quench of 2 cells with the learned potential PET-MAD, 64 runs (166 atoms): 2,030 to 5,473 s each on 4 vCPUs (AMD EPYC, Intel Xeon).", "r²SCAN relaxation, 126 runs (166 atoms): 122 to 878 s each on 16 vCPUs (AMD EPYC, Intel Xeon).", "HSE06 single point, 4 runs (166 atoms): 543 to 712 s each on 16 vCPUs (AMD EPYC, Intel Xeon)."]}